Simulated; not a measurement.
{"reaction": "ZrCl3(NMe2) → ZrCl2(NMe2) + Cl", "what": "Loss of Cl from trichloro(dimethylamido)zirconium as a radical, in the gas", "ligands": {"NMe2": "dimethylamido"}, "about": "Each species is calculated as one uncharged molecule in vacuum, in its lowest form found, whatever its form in a real solid, liquid or vapour. Molecules are chosen to fill series, and some have never been made.", "series": ["Loss of Cl from MCl3(NMe2) as a radical, in the gas", "Loss of X from Zr(NMe2)X3 as a radical, in the gas", "Loss of Cl from ZrCl3Z as a radical, in the gas", "Loss of Cl from ZrClₙ(NMe2)₄₋ₙ as a radical, in the gas"], "method": {"program": "The DFT code, in Gaussian basis sets, with all electrons and scalar relativity (X2C).", "structures": "Shapes, conformers and spins were searched with the learned potential OrbMol-v2. The lowest few of each spin were then relaxed in PBE0-D3(BJ), which also gave the harmonic vibrations. That used x2c-TZVPPall on C and H, and the energies' basis on other atoms.", "energies": "Single points on those structures, each with a search for lower electronic states, in x2c-TZVPPall (quadruple zeta from K on) with added diffuse functions, and with no counterpoise correction. Open shells are unrestricted, and so is a singlet where that lowers it. Each species has the spin that is lowest in ωB97M-V, which is the main method. ωB97M(2) is a double hybrid. Its second-order term can fail badly for a partly filled d shell, above all in the first row.", "CCSD(T)": "On restricted Hartree–Fock orbitals, in x2c-TZVPPall, plus MP2's change on going to x2c-QZVPPall with added diffuse functions. Hf to Hg instead have cc-pwCVTZ-PP and cc-pwCVQZ-PP, with core potentials. The valence is correlated, with any shells just under it, and the rest is frozen. It isn't extrapolated to a complete basis.", "thermal_terms": "An ideal gas at 1 bar, of rigid rotors with PBE0-D3(BJ)'s unscaled harmonic vibrations. The entropy of modes under about 100 cm⁻¹ is damped by Grimme's formula. Only one conformer counts, so entropies and free energies of floppy molecules are rough. All the methods share these terms, and the spin–orbit shift.", "charges_and_bond_orders": "Intrinsic charges and spin populations come from the DFT code's own form of intrinsic atomic orbitals, and bond orders are Wiberg–Mayer indices in similar orbitals.", "spin_orbit_coupling": "Its shift is that of self-consistent two-component PBE0, in a triple-zeta basis with spin–orbit core potentials on heavy atoms. A light degenerate radical has its first-order lowering instead, and a free F, Cl or Br atom has its hydride's shift plus that lowering (an atom's from the DFT code's built-in PBE atom)."}, "check_against_measurements": "This reaction counts as unchecked, as the check had too few cases like it. On 30 measured transition metals' bond enthalpies (nearly all to F, Cl or methyl, and none of them to Zr or Hf), ωB97M-V is off by a mean of 18 kJ/mol (4.8%), and passes the marks that were set beforehand.", "check_of_the_search": "Of 139 random reactions that were searched again, with 2.5 times the effort and other random starts, 0 of 263 species and 2 of 32 saddles came out over 4 kJ/mol lower. The largest fall in a barrier was 41 kJ/mol (13%). The reaction enthalpies moved by a mean of 0.1 kJ/mol (0.04%). That leaves out 1 whose repeat hadn't ended.", "products_less_reactants": {"enthalpy_at_298_K_kJ_per_mol": {"ωB97M-V": 487.5, "PBE0-D3(BJ)": 483.2, "r²SCAN-D4": 488.8, "ωB97M(2)": 486.2, "CCSD(T)": 481.4}, "agreement": "The 5 values agree on its sign. They span 7 kJ/mol, or 2% of ωB97M-V's.", "its_parts_kJ_per_mol": {"ωB97M-V electronic energy": 493.4, "spin–orbit shift": -3.7, "PBE0-D3(BJ) zero-point energy": -4.1, "heating to 298 K": 1.9}, "PBE0-D3(BJ)_entropy_at_298_K_J_per_mol_K": 131, "ωB97M-V_Gibbs_energy_at_1_bar_kJ_per_mol": {"298 K": 448, "500 K": 421, "700 K": 394}, "D3(BJ)_dispersion's_part_of_PBE0's_value_kJ_per_mol": 9.6}, "the_broken_bond_in_PBE0-D3(BJ)": {"ligand": "Cl", "distances_Å": {"Zr–Cl": 2.353}, "bond_order": 0.95, "relaxed_force_constant_N_per_m": 220, "ligand's_intrinsic_charge_e": -0.39, "ligand's_Bader_charge_e": -0.65, "electronic_energy_to_part_the_unrelaxed_fragments_kJ_per_mol": 515, "their_relaxation_afterwards_kJ_per_mol": {"the rest": -27, "the ligand": 0}}, "ceilings_on_the_rate": {"method": "A rough ceiling, as no path was searched: the equilibrium constant, times the rate at which the two products would rejoin if every collision of hard spheres 5 Å across did so, and at most kT/h. A barrier to rejoining, a change of spin or the need to line up makes the real rate lower, perhaps by powers of ten. It's the forward rate alone, in the high-pressure limit, so a small molecule at a reactor's pressure can be far slower, and a surface far faster. The rates aren't checked against measurements, and an error of 10 kJ/mol changes one 8-fold at 300 °C. The methods share their entropies, whose error can be tenfold too, and isn't in the spread.", "200 °C": {"log10_of_the_rate_per_s": {"ωB97M-V": -37.1, "PBE0-D3(BJ)": -36.6, "r²SCAN-D4": -37.2, "ωB97M(2)": -36.9, "CCSD(T)": -36.4}, "spread_across_methods_in_powers_of_ten": 0.8, "in_ωB97M-V": {"set_by": "the products' parting", "ΔH_kJ_per_mol": 487, "log10_of_the_prefactor_of_exp(−ΔH/RT)_per_s": 16.7}}, "300 °C": {"log10_of_the_rate_per_s": {"ωB97M-V": -27.7, "PBE0-D3(BJ)": -27.3, "r²SCAN-D4": -27.8, "ωB97M(2)": -27.6, "CCSD(T)": -27.1}, "spread_across_methods_in_powers_of_ten": 0.7, "in_ωB97M-V": {"set_by": "the products' parting", "ΔH_kJ_per_mol": 487, "log10_of_the_prefactor_of_exp(−ΔH/RT)_per_s": 16.7}}, "400 °C": {"log10_of_the_rate_per_s": {"ωB97M-V": -21.1, "PBE0-D3(BJ)": -20.8, "r²SCAN-D4": -21.2, "ωB97M(2)": -21.0, "CCSD(T)": -20.6}, "spread_across_methods_in_powers_of_ten": 0.6, "in_ωB97M-V": {"set_by": "the products' parting", "ΔH_kJ_per_mol": 487, "log10_of_the_prefactor_of_exp(−ΔH/RT)_per_s": 16.7}}}, "species": [{"species": "ZrCl3(NMe2)", "name": "trichloro(dimethylamido)zirconium", "formula": "C2H6Cl3NZr", "spin": "singlet", "starts_relaxed": {"by the learned potential": 16, "by DFT, until clearly higher": 2}, "in_PBE0-D3(BJ)": {"bonds_to_the_centre": [{"ligand": "Cl", "count": 2, "distances_Å": {"Zr–Cl": 2.353}, "bond_order": 0.95, "relaxed_force_constant_N_per_m": 220, "ligand's_intrinsic_charge_e": -0.39}, {"ligand": "Cl", "count": 1, "distances_Å": {"Zr–Cl": 2.342}, "bond_order": 1.01, "relaxed_force_constant_N_per_m": 227, "ligand's_intrinsic_charge_e": -0.36}, {"ligand": "NMe2", "count": 1, "distances_Å": {"Zr–N": 1.973}, "bond_order": 1.14, "relaxed_force_constant_N_per_m": 357, "ligand's_intrinsic_charge_e": -0.16}], "angles_degrees": {"Cl–Zr–Cl": [110, 113], "Cl–Zr–N": [107, 108]}, "centre's_charge_e": {"intrinsic": 1.3, "Bader": 2.36}, "dipole_moment_D": 3.64, "highest_filled_level_eV": -7.44, "orbital_gap_eV": 5.45, "zero_point_energy_kJ_per_mol": 223.8, "entropy_at_298_K_J_per_mol_K": 445, "strongest_harmonic_infrared_bands_[cm⁻¹,km/mol]": [[409, 238], [572, 47], [975, 112], [3006, 72], [3063, 75]], "atoms_Å": "Zr 0.000 0.000 0.000; Cl -1.293 0.440 -1.916; Cl -0.412 1.652 1.624; Cl 2.277 -0.260 -0.479; C -0.018 -2.972 1.020; N -0.652 -1.705 0.747; C -2.060 -1.661 1.084; H 1.036 -2.939 0.744; H -0.497 -3.779 0.453; H -0.087 -3.222 2.086; H -2.490 -0.677 0.855; H -2.218 -1.839 2.153; H -2.628 -2.401 0.510"}}, {"species": "ZrCl2(NMe2)", "name": "dichloro(dimethylamido)zirconium", "formula": "C2H6Cl2NZr", "spin": "doublet", "⟨S²⟩_in_ωB97M-V": 0.752, "starts_relaxed": {"by the learned potential": 24, "by DFT, until clearly higher": 1}, "in_PBE0-D3(BJ)": {"bonds_to_the_centre": [{"ligand": "Cl", "count": 2, "distances_Å": {"Zr–Cl": 2.358}, "bond_order": 0.96, "relaxed_force_constant_N_per_m": 207, "ligand's_intrinsic_charge_e": -0.41}, {"ligand": "NMe2", "count": 1, "distances_Å": {"Zr–N": 1.989}, "bond_order": 1.15, "relaxed_force_constant_N_per_m": 339, "ligand's_intrinsic_charge_e": -0.2}], "angles_degrees": {"Cl–Zr–Cl": [127], "Cl–Zr–N": [117]}, "centre's_charge_e": {"intrinsic": 1.03, "Bader": 1.87}, "centre's_intrinsic_spin_population": 1.07, "dipole_moment_D": 3.57, "highest_filled_level_eV": -5.29, "orbital_gap_eV": 3.5, "zero_point_energy_kJ_per_mol": 219.7, "entropy_at_298_K_J_per_mol_K": 411, "strongest_harmonic_infrared_bands_[cm⁻¹,km/mol]": [[410, 112], [564, 48], [986, 117], [2999, 132], [3051, 46]], "atoms_Å": "Zr 0.000 0.000 0.000; Cl -0.688 2.238 0.284; Cl -1.264 -1.934 0.477; C 2.402 -1.593 -0.955; N 1.831 -0.284 -0.723; C 2.728 0.797 -1.067; H 1.694 -2.380 -0.683; H 2.664 -1.727 -2.011; H 3.310 -1.737 -0.358; H 3.004 0.758 -2.127; H 2.261 1.766 -0.878; H 3.650 0.747 -0.475"}}, {"species": "Cl", "name": "chlorine atom", "formula": "Cl", "smiles": "[Cl]", "spin": "doublet", "⟨S²⟩_in_ωB97M-V": 0.752}], "run_times": ["search over shapes, conformers and spins, with the learned potential OrbMol-v2, 2 runs (12 to 13 atoms): 50 to 52 s each on 4 vCPUs (AMD EPYC).", "PBE0-D3(BJ) relaxations and vibrations, in the DFT code, 2 runs (12 to 13 atoms): 238 to 263 s each on 8 vCPUs (AMD EPYC).", "single points in four functionals, with PBE0's charges and bond orders, in the DFT code, 2 runs (12 to 13 atoms): 112 to 158 s each on 8 vCPUs (AMD EPYC).", "PBE0-D3(BJ) relaxations and vibrations, in the DFT code (1 atoms): 5 s on 4 vCPUs (Intel Xeon).", "single points in four functionals, with PBE0's charges and bond orders, in the DFT code (1 atoms): 7 s on 4 vCPUs (Intel Xeon).", "PBE0 single points without and with spin–orbit coupling, in the DFT code, 3 runs (2 to 13 atoms): 3 to 98 s each on 4 vCPUs (AMD EPYC).", "CCSD(T) in a triple-zeta basis, and MP2 in a quadruple-zeta one, in the DFT code, 2 runs (12 to 13 atoms): 265 to 1,083 s each on 16 vCPUs (AMD EPYC).", "CCSD(T) in a triple-zeta basis, and MP2 in a quadruple-zeta one, in the DFT code (1 atoms): 4 s on 4 vCPUs (AMD EPYC).", "PBE0-D3(BJ) single points of the two unrelaxed fragments, in the DFT code (12 atoms): 18 s on 4 vCPUs (AMD EPYC)."]}